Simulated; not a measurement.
{"formula": "Mn9Fe4O24", "space_group": "Cm", "property": "relaxed structure and formation energy", "method": {"name": "r²SCAN+U (U = 1.7 eV on Mn and 2.5 eV on Fe)", "program": "dft", "known_error": "On oxides and halides with a U in our tests, it missed measured formation enthalpies by 0.03 eV per atom and volumes by 1% on average. Its competing phases and elements may have used any of our builds. Put on one zero, their energies agreed within 0.13 meV per atom in nine of ten, but about one magnetic run in fifty ended in another state."}, "notes": ["A learned potential took the relaxation's first steps, and DFT finished it. No distortion of lower symmetry was looked for, except any that an order of spins or orbitals brings, so the crystal may be unstable against one.", "The hull is built from a list of measured and predicted phases of these elements, in the same method. Most of those were relaxed by a learned potential and then loosely by DFT, which in a few left the potential's cell as it was.", "The energies of the metals with a U, and of O₂, F₂ and Cl₂, each have a shift that is fitted to measured formation enthalpies.", "A label such as Mn1 counts that element's sites, in the structure's order.", "The formation energy is relative to Mn's fitted energy, Fe's fitted energy and O₂'s fitted energy.", "In our tests on oxides, the gap in r²SCAN with a U missed measured ones by 0.5 eV on average, and was about as often too wide as too narrow.", "r²SCAN+U can choose the wrong magnetic order, or give one to a crystal that really has none."], "structure": {"cell": {"a": 25.131, "b": 5.799, "c": 5.784, "beta": 102.94}, "sites": [["Mn", "2a", 0, 0, 0], ["Mn", "2a", 0.0004, 0, 0.499], ["Mn", "2a", 0.3325, 0, 0.8289], ["Mn", "2a", 0.6623, 0, 0.6606], ["Mn", "2a", 0.6628, 0, 0.1566], ["Mn", "4b", 0.0819, 0.2494, 0.3289], ["Mn", "4b", 0.4194, 0.2484, 0.6693], ["Fe", "2a", 0.3372, 0, 0.307], ["Fe", "2a", 0.7909, 0, 0.5388], ["Fe", "4b", 0.2477, 0.2376, 0.9923], ["O", "2a", 0.0776, 0, 0.1081], ["O", "2a", 0.0778, 0, 0.542], ["O", "2a", 0.2559, 0, 0.2296], ["O", "2a", 0.2573, 0, 0.7584], ["O", "2a", 0.412, 0, 0.8736], ["O", "2a", 0.417, 0, 0.4571], ["O", "2a", 0.5856, 0, 0.5505], ["O", "2a", 0.5861, 0, 0.1151], ["O", "2a", 0.743, 0, 0.7443], ["O", "2a", 0.7447, 0, 0.2322], ["O", "2a", 0.9234, 0, 0.4563], ["O", "2a", 0.9231, 0, 0.8905], ["O", "4b", 0.0043, 0.2166, 0.2539], ["O", "4b", 0.1587, 0.2829, 0.4045], ["O", "4b", 0.1669, 0.29, 0.9125], ["O", "4b", 0.3309, 0.2243, 0.0483], ["O", "4b", 0.3391, 0.2391, 0.5821], ["O", "4b", 0.4961, 0.2822, 0.7466]], "relaxed_in": "r²SCAN+U (U = 1.7 eV on Mn and 2.5 eV on Fe)", "before_relaxation": {"source": "a calculated one from the Alexandria database", "space_group": "Cm", "cell": {"a": 25.587, "b": 5.925, "c": 5.906, "beta": 102.96}, "sites": [["Mn", "2a", 0, 0, 0], ["Mn", "2a", 0.0002, 0, 0.4987], ["Mn", "2a", 0.3323, 0, 0.8285], ["Mn", "2a", 0.6633, 0, 0.6604], ["Mn", "2a", 0.6638, 0, 0.1586], ["Mn", "4b", 0.0822, 0.2496, 0.3293], ["Mn", "4b", 0.4187, 0.2495, 0.6693], ["Fe", "2a", 0.3359, 0, 0.3073], ["Fe", "2a", 0.7909, 0, 0.5375], ["Fe", "4b", 0.2486, 0.2371, 0.9926], ["O", "2a", 0.0777, 0, 0.1088], ["O", "2a", 0.0776, 0, 0.5413], ["O", "2a", 0.2558, 0, 0.2277], ["O", "2a", 0.2566, 0, 0.7621], ["O", "2a", 0.4111, 0, 0.8727], ["O", "2a", 0.415, 0, 0.4564], ["O", "2a", 0.5863, 0, 0.5505], ["O", "2a", 0.5868, 0, 0.1163], ["O", "2a", 0.7436, 0, 0.7449], ["O", "2a", 0.7453, 0, 0.231], ["O", "2a", 0.9228, 0, 0.4573], ["O", "2a", 0.9227, 0, 0.8899], ["O", "4b", 0.0044, 0.2156, 0.2538], ["O", "4b", 0.1593, 0.2836, 0.405], ["O", "4b", 0.1685, 0.2908, 0.9143], ["O", "4b", 0.3306, 0.2227, 0.0514], ["O", "4b", 0.338, 0.2388, 0.5834], ["O", "4b", 0.4956, 0.2828, 0.7457]]}}, "values": {"formation_energy_eV_per_atom": -1.701, "energy_above_hull_meV_per_atom": 99, "band_gap_eV": 1.39, "gap_is_direct": false, "least_direct_gap_eV": 1.46, "density_g_per_cm3": 4.45, "volume_Å3_per_atom": 11.1, "magnetic_order": "ferrimagnetic", "kind_of_order_is_decided_in_this_method": true, "net_moment_μB_per_formula_unit": 17.0, "dimensions_of_bonding": 3, "is_polar": true, "nearest_neighbours_Å": {"Mn–O": 1.82, "Fe–O": 1.87}, "neighbours": {"Mn1, Mn2, Mn3, Mn4, Mn5, Mn6 and Mn7": "6 O at 1.82 to 2.02 Å [MnO₆ octahedron, uneven bonds, angles 80 to 100°]", "Fe1 and Fe3": "6 O at 1.92 to 2.10 Å [FeO₆ octahedron, angles 79 to 103°]", "Fe2": "4 O (1 at 1.87, 1 at 1.89 and 2 at 1.92 Å) [FeO₄ tetrahedron, angles 104 to 113°]", "O1, O2, O5, O7, O8, O11, O12, O13, O14 and O18": "3 Mn at 1.89 to 1.95 Å", "O3": "3 Fe (2 at 1.92 and 1 at 1.99 Å)", "O4 and O16": "1 Mn at 1.82 to 1.84 Å and 2 Fe at 1.96 to 2.04 Å", "O6 and O15": "2 Mn at 1.88 Å and 1 Fe at 2.00 Å", "O9 and O10": "3 Fe at 1.87 to 2.08 Å and 1 Mn at 1.98 to 2.00 Å", "O17": "2 Fe at 1.92 and 2.10 Å and 2 Mn at 1.97 and 2.02 Å"}, "shortest_distances_of_other_pairs_Å": {"Mn–Fe": 2.74, "Fe–Fe": 2.76, "Mn–Mn": 2.85}, "lowest_mixture_of_other_formulas": [{"formula": "MnO2", "space_group": "P4_2/mnm", "share_of_atoms": 0.73, "formation_energy_eV_per_atom": -1.836, "structure_is_from": "the Materials Project"}, {"formula": "Fe2O3", "space_group": "R-3c", "share_of_atoms": 0.27, "formation_energy_eV_per_atom": -1.703, "structure_is_from": "the Materials Project"}], "energy_above_that_mixture_meV_per_atom": 99}, "notes_on_the_results": {"notes": ["Through its 6 O, each Mn shares edges with 2 to 6 Mn and 0 to 4 Fe, and corners with 0 to 2 Fe. Through its 6 O, Fe1 shares edges with 4 Mn and 2 Fe, and corners with 2 Fe (Fe–O–Fe 121°). Through its 4 O, Fe2 shares corners with 6 Mn and 6 Fe (Fe–O–Fe 120 to 121°). Through its 6 O, Fe3 shares edges with 3 Mn and 3 Fe, and corners with 2 Fe (Fe–O–Fe 120 to 121°).", "No other structure of this formula was found to lie lower.", "Occupations of the d shells' natural orbitals, out of 1 for each spin, with U = 2.5 eV on Fe and 1.7 eV on Mn: Mn1, majority 0.99 × 3, 0.52 × 2 and minority 0.32 × 2, 0.13, 0.10, 0.09; Mn2, majority 0.99 × 3, 0.52 × 2 and minority 0.32, 0.31, 0.13, 0.10, 0.09; Mn3, majority 0.99 × 3, 0.51, 0.50 and minority 0.32, 0.31, 0.15, 0.13, 0.12; Mn4, majority 0.99 × 3, 0.52, 0.51 and minority 0.33, 0.30, 0.13, 0.11, 0.10. Other sites are left out.", "The band gap runs from the top of the valence bands at Γ in the minority spin to the bottom of the conduction bands at the zone-boundary point k = (0.5, 0.5, −0.5) in the other. The least direct gap within one spin lies at Γ. Here k is in the reciprocal axes of the conventional cell."]}, "run_times": {"relaxation_and_ground_state": ["The learned potential PET-OMat, first guess at the structure, which DFT may not use (37 atoms): 13 s on 4 vCPUs (AMD EPYC).", "r²SCAN+U single point, 64 runs (spin-polarised): from 10 s (37 atoms, 25 k-points, light settings) to 2.0 min (37 atoms, 100 k-points) on 16 vCPUs, summing to 24 min.", "r²SCAN+U single point (37 atoms, 25 k-points, light settings): 70 s on 4 vCPUs (Intel Xeon).", "r²SCAN+U relaxation, 3 runs (spin-polarised, 6 steps): from 29 s (37 atoms, 25 k-points) to 91 s (74 atoms, 18 k-points) on 16 vCPUs (AMD EPYC), summing to 2.5 min.", "r²SCAN+U single point with band energies, 2 runs (37 atoms, 100 k-points, spin-polarised): 59 s (bands at 13 k-points) and 71 s (bands at 56 k-points) on 16 vCPUs (AMD EPYC).", "Together these used 7.6 vCPU-hours."]}}